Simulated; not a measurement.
{"formula": "Ca3Cu9Al2", "space_group": "Immm", "property": "orbital make-up of the electronic states", "method": {"name": "r²SCAN, with Löwdin's projections of the states", "program": "our DFT code", "known_error": "In our tests on 61 crystals, our DFT code and VASP agreed within 0.05 eV on a centre and 1 point on a share nine times in ten, but another choice of orbitals often changes a share by 10 to 60% of itself, and typically moves a centre by 0.1 eV, or by 0.3 for an early metal's d and 0.7 for a metal's p."}, "notes": ["Our DFT code projects the states on free atoms' orbitals, made orthogonal by Löwdin's method, and our own script averages over energy, so counts and shares are approximate.", "A shell's centre is the mean energy of the middle 80% of its filled states, over all its element's atoms, and its marks are the means around their 10% and 90% points. Its count includes its share of the bonds, so a formally empty shell has one too.", "Energies are from the Fermi level, and states are counted down to −12 eV, or −17 for Al 3p. A shell may have gaps between its marks, so its centre is a mean and needn't be a level. Weight in a distant band can pull a mark far out, and the centre too.", "Densities of states are of both spins, and are converged to about 5%, except beside narrow peaks and in dips. Those at the Fermi level are averaged over about 0.1 eV, so beside a steep edge they take in its tail.", "The empty d shell of Ca is projected on for the shares, and not for the counts.", "The d shell of Ca is wide enough to take in part of the neighbours' states, so its weight at the Fermi level can be too high."], "caution": "Some of these results are doubtful; see the notes after them.", "structure": {"cell": {"a": 4.109, "b": 9.436, "c": 12.382}, "sites": [["Ca", "2a", 0, 0, 0], ["Ca", "4i", 0, 0, 0.2927], ["Cu", "2d", 0.5, 0, 0.5], ["Cu", "8l", 0, 0.2815, 0.1087], ["Cu", "8l", 0, 0.2986, 0.3068], ["Al", "4h", 0, 0.2046, 0.5]], "relaxed_in": "r²SCAN", "starting_structure": "a calculated one from the Alexandria database"}, "values": {"filled_shells": {"Cu 3d": {"electrons_per_atom": 9.8, "centre_eV": -3.2, "lower_mark_eV": -4.3, "upper_mark_eV": -2.2}, "Al 3p": {"electrons_per_atom": 3.0, "centre_eV": -3.01, "lower_mark_eV": -6.0, "upper_mark_eV": -0.3}}, "states_at_the_fermi_level_per_eV_per_atom": 0.42, "mean_states_per_eV_per_atom_in_ranges_from_the_fermi_level": {"−1.5 to 0 eV": 0.39, "−0.3 to 0 eV": 0.44, "0 to 0.3 eV": 0.4, "0 to 1.5 eV": 0.41}, "shares_at_the_fermi_level_percent": {"Al 3p": 27, "Ca 3d": 18, "Cu 3d": 15, "the rest": 41}, "states_at_the_fermi_level_per_eV_per_atom_of_its_element": {"Ca 3d": 0.35, "Cu 3d": 0.096, "Al 3p": 0.8}}, "ground_state": {"method": "r²SCAN", "program": "our DFT code", "energy_above_hull_meV_per_atom": 62, "magnetic_order": "none"}, "notes_on_the_results": {"notes": ["Within 1.5 eV of the Fermi level the density of states, per eV and atom and averaged over about 0.1 eV, is highest (0.45) at +1.00 eV. Within 1.5 eV of the Fermi level it is lowest (0.35) at −1.30 eV.", "The rest of the states lies in shells that aren't named, such as most elements' outer s, or in no orbital, as between the atoms. At the Fermi level it is so large that the named shells are a poor description. Most metals' empty p shells aren't projected on, so their neighbours' counts and shares take in part of that weight.", "The remaining notes are on the crystal's structure and ground state.", "The crystal's relaxation moved far from the starting structure."]}, "run_times": {"this_property": ["Our DFT code, r²SCAN single point with density of states, 2 runs (14 atoms, 10×10×10 k-mesh, 17×17×17 k-mesh for the density of states): 1.9 to 3.1 min each on 16 vCPUs.", "Of these, the runs added for the analysis of the shells (methods run: r²SCAN) used 30 vCPU-minutes.", "Of these, the runs added for the analysis of the Fermi level (methods run: r²SCAN) used 50 vCPU-minutes.", "A calculation may also rest on runs that weren't added for it."]}}